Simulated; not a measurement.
{"formula": "RaCo2(AsO4)2", "space_group": "R-3", "property": "Bader charges", "method": {"name": "r²SCAN+U (U = 2.3 eV on Co), with Bader's analysis of the density", "program": "our DFT code", "known_error": "In our tests on over 100 crystals, our DFT code's and VASP's mean charges of an element differed by 0.01 e in the median, and by about 0.3 e at most, in perchlorates, where our DFT code's match a calculation with all the electrons."}, "notes": ["A Bader charge is not an oxidation state: in a salt it's usually smaller, and in an alloy it also counts how the atoms share the space.", "Our own script averages the atoms' charges, and gives any maximum of the density on a bond between two like atoms of a non-metal or metalloid to those atoms.", "The values leave out spin–orbit coupling.", "The remaining notes are on the crystal's structure and ground state.", "Nearly all the compounds of Ra from which the hull is built are copies of like elements' compounds, so a missing competing phase is likelier than usual.", "In our tests on oxides, the gap in r²SCAN with a U missed measured ones by 0.5 eV on average, and was about as often too wide as too narrow.", "r²SCAN+U can choose the wrong magnetic order, or give one to a crystal that really has none."], "caution": "The crystal's structure or ground state is in some doubt; see the notes after the results.", "values": {"mean_charges_e": {"Ra": 1.73, "Co": 1.45, "As": 2.77, "O": -1.27}, "mean_basin_volumes_Å3": {"Ra": 28.7, "Co": 8.8, "As": 7.7, "O": 14.4}}, "structure": {"cell": {"a": 5.03, "c": 24.249}, "sites": [["Ra", "3a", 0, 0, 0], ["Co", "6c", 0, 0, 0.1695], ["As", "6c", 0, 0, 0.4281], ["O", "6c", 0, 0, 0.3595], ["O", "18f", 0.0049, 0.3481, 0.2168]], "relaxed_in": "r²SCAN+U (U = 2.3 eV on Co)", "starting_structure": "a guess, made by putting other elements into another crystal's structure, with its cell estimated from like compounds, by learned potentials and a fit to DFT's volumes"}, "ground_state": {"method": "r²SCAN+U", "program": "our DFT code", "energy_above_hull_meV_per_atom": 0, "magnetic_order": "ferromagnetic", "kind_of_order_is_decided_in_this_method": false}, "notes_on_the_results": {"notes": ["The remaining notes are on the crystal's structure and ground state.", "The magnetic order is undecided, since the lowest states are too close to rank with confidence.", "The gap depends on the order: in r²SCAN+U and on the same k-points, another state, with opposed spins and no net moment, has a gap that is 0.16 eV wider."]}, "run_times": {"this_property": ["Our DFT code, r²SCAN+U single point with Bader charges (13 atoms, 256 k-points, spin-polarised): 12 s on 16 vCPUs (AMD EPYC)."]}}